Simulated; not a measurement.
{"formula": "TiVO3", "space_group": "R-3", "property": "band gap and magnetic moments under pressure", "method": {"name": "r²SCAN+U (U = 1.4 eV on Ti and 1 eV on V), from cells of slightly less and more volume with the shape and atoms relaxed, at 0 K", "program": "dft", "known_error": "In our tests of r²SCAN on nine mostly stiff crystals without moments, the gap's dE/d ln V was on average 1.0 eV from the measured one and its dE/dP 7 meV per GPa, though a soft crystal's error per GPa can be many times that, and those tests say nothing of a magnet's slopes."}, "notes": ["The remaining notes are on the crystal's structure and ground state.", "In our tests on oxides, the gap in r²SCAN with a U missed measured ones by 0.5 eV on average, and was about as often too wide as too narrow.", "r²SCAN+U can choose the wrong magnetic order, or give one to a crystal that really has none."], "structure": {"cell": {"a": 5.081, "c": 14.08}, "sites": [["Ti", "6c", 0, 0, 0.1466], ["V", "6c", 0, 0, 0.3465], ["O", "18f", 0.0177, 0.3162, 0.7542]], "relaxed_in": "r²SCAN+U (U = 1.4 eV on Ti and 1 eV on V)", "starting_structure": "a calculated one from the Materials Project"}, "values": {"gap_slope_with_pressure_meV_per_GPa": -11.7, "gap_slope_with_log_volume_eV": 2.21, "least_direct_gap_slope_with_log_volume_eV": 1.75, "log_moment_slope_with_log_volume": 0.58, "hydrostatic_bulk_modulus_GPa": 189}, "ground_state": {"method": "r²SCAN+U", "program": "dft", "energy_above_hull_meV_per_atom": 0, "band_gap_eV": 1.04, "magnetic_order": "antiferromagnetic"}, "notes_on_the_results": {"notes": ["With 2% less and more volume (steps of 0.02 in ln V), and the shape and atoms relaxed, in the same magnetic order, the pressure changes by +3.95 and −3.59 GPa, which is a bulk modulus of 189 GPa. Each 1% of volume changes a by 0.28% and c by 0.44%.", "The r²SCAN+U gap changes by −42 meV when squeezed and by +46 meV when stretched, so dE/d ln V is 2.21 eV and dE/dP is −11.7 meV per GPa.", "The least direct gap changes by −33 meV when squeezed and by +36 meV when stretched, so its dE/d ln V is 1.75 eV and its dE/dP is −9.3 meV per GPa.", "The integral of the spin density's size, which is 0.54 μB per atom, changes by −1.18% when squeezed and by +1.12% when stretched, so d ln m/d ln V is 0.58."]}, "run_times": {"this_property": ["r²SCAN+U relaxation in a fixed cell, 5 runs (20 atoms, 242 k-points, spin-polarised): from 30 s (1 step) to 2.4 min (6 steps) on 16 vCPUs, summing to 6.1 min.", "r²SCAN+U single point with band energies, 3 runs (20 atoms, 242 k-points, spin-polarised): from 17 s to 29 s (both of those: bands at 35 k-points) on 16 vCPUs, summing to 74 s.", "Together these used 2.0 vCPU-hours."]}}